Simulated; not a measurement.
{"formula": "Ba3ZnPtO6", "space_group": "R-3c", "property": "point defect", "of": {"defect": "La on Ba's site"}, "method": {"name": "r²SCAN supercell at one k-point, searched from several starting structures in PBEsol, relaxed in VASP, given its energies by single points in our DFT code, corrected for its size, and set against HSE06's band edges", "program": "VASP 6.6.1 for the supercells' structures, with our DFT code for their energies, our DFT code for the band edges and the permittivity, and pydefect 0.10.1 for the correction", "known_error": "Twenty donors' levels were 0.15 eV from measured ones on average, but the seven deeper than 0.1 eV were 0.4 off and the worst 1.4; formation energies were 0.5 eV off for Schottky and Frenkel pairs, nearly all in halides, and a like calculation of neutral oxygen vacancies was 0.8 eV off. All those tests but the oxygen vacancies' had VASP's energies for the supercells, and not our DFT code's. The cells weren't relaxed again in our DFT code, which would usually change the energies only slightly."}, "notes": ["Charges from +1 to −1 were calculated, in a supercell of 66 atoms whose images lie 10.1 Å apart. There, at one mean-value k-point, away from Γ, VASP relaxed eleven defect structures with PBEsol, and then, with r²SCAN, the best at each charge that the defect held. A relaxation stops, often at its first step in the second functional, once it is predicted to gain under 4 meV more in the first or 8 meV in the second, and that gain is counted. One that runs out of steps may have up to 50 meV left. The size correction (after Kumagai and Oba) uses a static permittivity of 15.1 to 15.2 by axis.", "Where La has a partly filled d or f shell, its levels are less sure, since r²SCAN misplaces such a shell.", "This La has its usual valence at a charge of +1, so at −1 the last electrons may be trapped on the host's atoms beside it. Only the nearest neighbours are listed, so longer bonds may be left out. In such a compound of Pt, HSE06's gap may be too wide as well as too narrow, and the levels' depths err with it. The edges' error also passes into the formation energies of charged states, and of those with a shallow or localised carrier.", "The remaining notes are on the crystal's structure and ground state.", "In our tests on compounds of Rh, Ir, Pd, Pt or Au with oxygen or a halogen, the gap in r²SCAN was typically 30 to 50% narrower than HSE06's, which may itself be too wide.", "With spin–orbit coupling a gap in r²SCAN is usually too narrow, so it needn't be nearer the real one than the gap without."], "caution": "Some of these results are doubtful; see the notes after them.", "values": {"host_band_gap_eV": 4.31, "stable_charges": [1], "further_charges_may_be_stable": true, "transition_levels": [], "formation_energy_with_fermi_level_at_valence_band_top_eV": {"+1": -0.94}, "formation_energy_with_fermi_level_in_mid_gap_eV": 1.22, "growth_for_these_energies": {"favours_the_defect": "most", "chemical_potentials_from_elements_at_0_K_eV": {"La": -6.87, "Ba": -4.13}, "in_equilibrium_with": ["solid ZnO from the Materials Project", "solid BaLa₂PtO₅ from the Materials Project"]}}, "structure": {"cell": {"a": 10.118, "c": 11.49}, "sites": [["Ba", "18e", 0.3621, 0, 0.25], ["Zn", "6a", 0, 0, 0.25], ["Pt", "6b", 0, 0, 0], ["O", "36f", 0.0161, 0.1619, 0.3856]], "relaxed_in": "r²SCAN", "starting_structure": "a guess, made by putting other elements into another crystal's structure, and relaxing or resizing it with learned potentials"}, "ground_state": {"method": "r²SCAN", "program": "our DFT code", "energy_above_hull_meV_per_atom": 0, "magnetic_order": "none"}, "notes_on_the_results": {"notes": ["Aligned by the mean electrostatic potential, HSE06's valence-band top lies 0.87 eV below r²SCAN's, and its conduction-band bottom 0.49 eV above r²SCAN's, whose gap is 2.94 eV with the supercell's settings. These values leave out spin–orbit coupling, which narrows the ground state's gap by 0.10 eV. Unless it is said below, a deep level stays put while those edges move, so its depth changes by that edge's shift.", "The formation energies and levels are from single points in our DFT code with r²SCAN, at the same k-point, on the structures that VASP relaxed: the perfect cell's and the defect's at charges of +1, 0 and −1. The elements' energies are our DFT code's too, as the chemical potentials are. The structures, the spins, the orbitals that decide which states count and the relaxation that follows a capture are VASP's. So are r²SCAN's own gap and band edges above.", "At a charge of +1, it has 8 O at 2.47 to 2.79 Å, where Ba had 8 O at 2.62 to 2.85 Å. At a charge of −1, it has 8 O at 2.14 to 2.88 Å, where Ba had 8 O at 2.62 to 2.85 Å, and one O atom has moved 0.8 Å towards the defect's site.", "The following capture's numbers are only for information, and aren't settled, since the energy of one of its two charges isn't. At a charge of −1 the defect can capture a hole from the valence-band top, which frees 2.62 eV. The atoms then move, by 4.9 amu^½ Å in mass-weighted distance, and give 1.09 eV to phonons, so the emission peaks at 1.53 eV. Of that relaxation, 0.14 eV is the correction for the cell's size, mostly for the ions' polarisation beyond it. The motion and its forces are only those within the cell. By the forces that set off that motion, the phonons' mean energy is 40 meV, and so the Huang–Rhys factor is 27. That makes the band 0.49 eV wide at half its height in the cold, and 0.61 eV at 300 K. The two states' parabolas cross 0.54 eV up, which is the classical barrier to capture without light. Any error in HSE06's gap passes into these energies. This capture is at the level (0/−1), 2.62 eV above the valence-band top and 1.69 eV below the conduction-band bottom. That isn't among the levels above, since the state at a charge of 0 misses being stable by 0.12 eV where it comes nearest. In that state, with one unpaired electron and 56% of the atoms' spin on one Pt, it has 8 O at 2.27 to 2.81 Å, where Ba had 8 O at 2.62 to 2.85 Å.", "At a charge of −1, but for the move of the conduction-band bottom to HSE06's, electrons are bound hardly more deeply than in the perfect crystal, if at all, and may lie on the host. So that charge isn't counted. Whether a charge more negative than +1 is stable isn't known, since that turns on an energy that this method can't give.", "These numbers aren't settled, and are only for information. With the Fermi level at the valence-band top, the formation energy came out at 1.91 eV at a charge of 0 and 4.53 eV at −1. Counted from the valence-band top, the runs put the level (+1/−1) at 2.73 eV.", "O₂ is taken as no richer than at 1000 K and 1 bar, and all else is at 0 K. With the Fermi level less than 0.94 eV above the valence-band top its energy is below zero, so it would form until it had pushed the Fermi level back."]}, "run_times": {"this_property": ["Our DFT code, r²SCAN single point (22 atoms, 32 k-points): 15 s on 4 vCPUs (Intel Xeon).", "Our DFT code, HSE06 single point with band energies (22 atoms, 3×3×3 k-mesh, bands at 1 k-point): 57 s on 16 vCPUs (Intel Xeon).", "Our DFT code, r²SCAN single point with band energies (22 atoms, 54 k-points, bands at 4 k-points): 23 s on 4 vCPUs (Intel Xeon).", "Our DFT code, r²SCAN DFPT Γ-point phonons, permittivity and Born charges with their ground state (22 atoms, 32 k-points, further k-points of its own for the field's response): 36 s on 16 vCPUs (AMD EPYC).", "pydefect, finite-size charge corrections, 11 runs: 2 to 3 s each on 4 vCPUs (AMD EPYC), summing to 29 s.", "Our DFT code, r²SCAN single point, 4 runs (66 atoms, 1 k-point): from 27 s to 87 s (spin-polarised) on 4 vCPUs (Intel Xeon), summing to 3.1 min.", "Its runs, timed or not, include those on the perfect crystal, and any on an element, but not those behind its hull of competing phases."]}}